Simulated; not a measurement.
{"formula": "La4IrGe", "space_group": "P2_1/m", "property": "orbital make-up of the electronic states", "method": {"name": "r²SCAN, with Löwdin's projections of the states", "program": "our DFT code", "known_error": "In our tests on 61 crystals, our DFT code and VASP agreed within 0.05 eV on a centre and 1 point on a share nine times in ten, but another choice of orbitals often changes a share by 10 to 60% of itself, and typically moves a centre by 0.1 eV, or by 0.3 for an early metal's d and 0.7 for a metal's p."}, "notes": ["Our DFT code projects the states on free atoms' orbitals, made orthogonal by Löwdin's method, and our own script averages over energy, so counts and shares are approximate.", "A shell's centre is the mean energy of the middle 80% of its filled states, over all its element's atoms, and its marks are the means around their 10% and 90% points. Its count includes its share of the bonds, so a formally empty shell has one too.", "Energies are from the Fermi level, and states are counted down to −12 eV, or −17 for La 5d, Ge 4s and Ge 4p. A shell may have gaps between its marks, so its centre is a mean and needn't be a level. Weight in a distant band can pull a mark far out, and the centre too.", "Densities of states are of both spins, and are converged to about 5%, except beside narrow peaks and in dips. Those at the Fermi level are averaged over about 0.1 eV, so beside a steep edge they take in its tail.", "The rest of the states lies in shells that aren't named, such as most elements' outer s, or in no orbital, as between the atoms. Most metals' empty p shells aren't projected on, so their neighbours' counts and shares take in part of that weight.", "The d shell of La is wide enough to take in part of the neighbours' states, so its weight in the filled states and at the Fermi level can be too high.", "The f shell of La is empty in the free atom, so its count is mixed in from other states, and its weight in the filled states and at the Fermi level depends much on the projection.", "These states are calculated without spin–orbit coupling, which would split Ir 5d."], "caution": "The crystal's structure or ground state is in some doubt; see the notes after the results.", "structure": {"cell": {"a": 6.516, "b": 7.04, "c": 8.068, "beta": 91.32}, "sites": [["La", "2e", 0.0951, 0.25, 0.0984], ["La", "2e", 0.8649, 0.25, 0.6001], ["La", "4f", 0.413, 0.5001, 0.7738], ["Ir", "2e", 0.7072, 0.25, 0.9318], ["Ge", "2e", 0.3098, 0.25, 0.4539]], "relaxed_in": "r²SCAN", "starting_structure": "a calculated one from the Alexandria database"}, "values": {"filled_shells": {"La 5d": {"electrons_per_atom": 2.1, "centre_eV": -1.77, "lower_mark_eV": -4.1, "upper_mark_eV": -0.2}, "La 4f": {"electrons_per_atom": 0.2, "centre_eV": -1.69, "lower_mark_eV": -3.2, "upper_mark_eV": -0.2}, "Ir 5d": {"electrons_per_atom": 7.9, "centre_eV": -2.82, "lower_mark_eV": -3.2, "upper_mark_eV": -2.1}, "Ge 4s": {"electrons_per_atom": 1.4, "centre_eV": -7.9, "lower_mark_eV": -8.1, "upper_mark_eV": -7.2}, "Ge 4p": {"electrons_per_atom": 3.0, "centre_eV": -1.71, "lower_mark_eV": -2.7, "upper_mark_eV": -0.8}}, "states_at_the_fermi_level_per_eV_per_atom": 0.86, "mean_states_per_eV_per_atom_in_ranges_from_the_fermi_level": {"−1.5 to 0 eV": 0.75, "−0.3 to 0 eV": 0.89, "0 to 0.3 eV": 0.93, "0 to 1.5 eV": 1.25}, "shares_at_the_fermi_level_percent": {"La 5d": 69, "La 4f": 7, "Ge 4p": 5, "Ir 5d": 4, "the rest": 13}, "states_at_the_fermi_level_per_eV_per_atom_of_its_element": {"La 5d": 0.9, "La 4f": 0.094, "Ir 5d": 0.22, "Ge 4s": 0.018, "Ge 4p": 0.28}}, "ground_state": {"method": "r²SCAN", "program": "our DFT code", "energy_above_hull_meV_per_atom": 83, "magnetic_order": "ferromagnetic", "kind_of_order_is_decided_in_this_method": false}, "notes_on_the_results": {"notes": ["Within 1.5 eV of the Fermi level the density of states, per eV and atom and averaged over about 0.1 eV, is highest (1.80) at the upper end of that range. Within 1.5 eV of the Fermi level it is lowest (0.40) at −1.10 eV.", "The remaining notes are on the crystal's structure and ground state.", "The magnetic order is undecided, since a rougher run with opposed spins, which are slight within the atomic spheres, ended near or below parallel spins and wasn't followed up. DFT often gives a metal weak moments that the real one lacks, so this one's may not be real."]}, "run_times": {"this_property": ["Our DFT code, r²SCAN single point with density of states, 4 runs (12 atoms, 800-point k-mesh for the density of states, spin-polarised): from 2.0 min (150 k-points) to 12 min (448 k-points) on 16 vCPUs, summing to 24 min."]}}